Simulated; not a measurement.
{"series": "Capture at the (+1/0) level of defects on a site of Si in zircon, ZrSiO₄", "what_changes": "the atom that is put in", "about": "These values are gathered from the members' own records, and the series may have further members that aren't given here. A pair of members is compared in the methods that have both. The methods disagree on it if two put it in opposite orders, each by more than any stated margin, and it's otherwise too close to tell if one is within that margin. Signs are counted likewise. A percentage is null where the mean size is within the margin. Agreement between methods doesn't show that they're right.", "quantities": [{"quantity": "the level above the valence band, in eV", "methods_and_checks": ["DFT, in supercells of 120 to 224 sites, with the screened hybrid HSE06, r²SCAN with 1/ε∞ of exact exchange (DD-r²SCAN), the middle-range hybrid HISS and plain r²SCAN. Each has its own band edges and its own curves, along the line between the two charges' minima. A small v is a vacancy. HSE06's levels passed their lab check, missing 55 measured ones, mostly in Si, Ge and GaN, by 0.13 eV on average (10% of the gap), while HISS's and r²SCAN's failed it. HSE06's differences within a host missed by 0.14 eV, nearly their own mean size, its only three in oxides were about 0.4 eV too shallow, and no gate oxide or silicon nitride was checked."], "members": [{"member": "Al_Si", "note": "Its own record has further notes. The search for starts, in HSE06 or r²SCAN, met a state well under its own lowest Al_Si(+1), at this charge or another, in which the host had rearranged further or another defect had formed. That state wasn't taken as a start. The search for starts, in HSE06 or r²SCAN, met a state well under its own lowest Al_Si(0), at this charge or another, in which the host had rearranged further or another defect had formed. That state wasn't taken as a start.", "HSE06": 0.21, "DD-r²SCAN": 0.92, "HISS": 0.78}, {"member": "P_Si", "note": "0 is never the stable charge.", "HSE06": 5.96, "DD-r²SCAN": 6.58, "HISS": 6.54, "r²SCAN": 5.07}], "agreement": {"margin": 0.03, "all methods": {"on_each_member's_sign": {"agree": 2, "disagree": 0}, "on_each_pair's_order": {"agree": 1, "disagree": 0}}, "DD-r²SCAN against HSE06": {"on_each_member's_sign": {"agree": 2, "disagree": 0}, "on_each_pair's_order": {"agree": 1, "disagree": 0}, "mean_difference": 0.665, "mean_absolute_difference_as_percent_of_the_mean_size": 21.6, "mean_absolute_difference_in_changes_between_members_as_percent_of_their_mean_size": 1.6}, "HISS against HSE06": {"on_each_member's_sign": {"agree": 2, "disagree": 0}, "on_each_pair's_order": {"agree": 1, "disagree": 0}, "mean_difference": 0.575, "mean_absolute_difference_as_percent_of_the_mean_size": 18.6, "mean_absolute_difference_in_changes_between_members_as_percent_of_their_mean_size": 0.2}}}, {"quantity": "the mean of the two charges' relaxation energies, in eV", "methods_and_checks": ["DFT, in supercells of 120 to 224 sites, with the screened hybrid HSE06, r²SCAN with 1/ε∞ of exact exchange (DD-r²SCAN), the middle-range hybrid HISS and plain r²SCAN. Each has its own band edges and its own curves, along the line between the two charges' minima. A small v is a vacancy. These missed their lab check: 20 in HSE06, mostly in GaN, were too large by 0.17 eV on average (53% of their mean), as an offset and not a factor, though changes within a host were good to 28%."], "members": [{"member": "Al_Si", "note": "Its own record has further notes. HSE06's, DD-r²SCAN's and HISS's rest on an extended curve.", "HSE06": 0.98, "DD-r²SCAN": 1.26, "HISS": 1.41}, {"member": "P_Si", "note": "0 is never the stable charge. HSE06's, DD-r²SCAN's and r²SCAN's rest on an extended curve.", "HSE06": 0.8, "DD-r²SCAN": 0.9, "HISS": 0.93, "r²SCAN": 0.36}], "agreement": {"margin": 0.03, "all methods": {"on_each_member's_sign": {"agree": 2, "disagree": 0}, "on_each_pair's_order": {"agree": 1, "disagree": 0}}, "DD-r²SCAN against HSE06": {"on_each_member's_sign": {"agree": 2, "disagree": 0}, "on_each_pair's_order": {"agree": 1, "disagree": 0}, "mean_difference": 0.19, "mean_absolute_difference_as_percent_of_the_mean_size": 21.3, "mean_absolute_difference_in_changes_between_members_as_percent_of_their_mean_size": 100.0}, "HISS against HSE06": {"on_each_member's_sign": {"agree": 2, "disagree": 0}, "on_each_pair's_order": {"agree": 1, "disagree": 0}, "mean_difference": 0.28, "mean_absolute_difference_as_percent_of_the_mean_size": 31.5, "mean_absolute_difference_in_changes_between_members_as_percent_of_their_mean_size": 166.7}}}]}